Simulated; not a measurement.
{"formula": "NaBiZn2F8", "space_group": "Cmmm", "property": "orbital make-up of the electronic states", "method": {"name": "r²SCAN, with Löwdin's projections of the states", "program": "our DFT code", "known_error": "In our tests on 61 crystals, our DFT code and VASP agreed within 0.05 eV on a centre and 1 point on a share nine times in ten, but another choice of orbitals often changes a share by 10 to 60% of itself, and typically moves a centre by 0.1 eV, or by 0.3 for an early metal's d and 0.7 for a metal's p."}, "notes": ["Our DFT code projects the states on free atoms' orbitals, made orthogonal by Löwdin's method, and our own script averages over energy, so counts and shares are approximate.", "A shell's centre is the mean energy of the middle 80% of its filled states, over all its element's atoms, and its marks are the means around their 10% and 90% points. Its count includes its share of the bonds, so a formally empty shell has one too.", "What a shell has below the lowest energy that is counted, as in the 2s bands of N, O and F, is left out, so its count can be short.", "In our tests against measurement (in arXiv:1505.05245 and arXiv:2007.11150), r²SCAN put the d states of Zn and Cd 1.6 to 3.2 eV too high.", "Energies are from the valence-band top, and states are counted down to −12 eV, or −17 for Bi 6s and Zn 3d. A shell may have gaps between its marks, so its centre is a mean and needn't be a level. Weight in a distant band can pull a mark far out, and the centre too.", "The shares of the highest filled and the lowest empty state are means over any states that are degenerate with them. Those within 0.3 eV can differ, since a flatter band nearby can outweigh that state.", "The rest of the states lies in shells that aren't named, such as most elements' outer s, or in no orbital, as between the atoms. Most metals' empty p shells aren't projected on, so their neighbours' counts and shares take in part of that weight.", "These states are calculated without spin–orbit coupling, which would split Bi 6p.", "The remaining notes are on the crystal's structure and ground state.", "Without spin–orbit coupling, the gap in r²SCAN of a compound of Pb, Bi or Po can be far wider than the real one, as it is in PbTe and Bi₂Te₃.", "With spin–orbit coupling a gap in r²SCAN is usually too narrow, so it needn't be nearer the real one than the gap without."], "values": {"filled_shells": {"Bi 6s": {"electrons_per_atom": 1.9, "centre_eV": -7.42, "lower_mark_eV": -9.5, "upper_mark_eV": -0.4}, "Bi 6p": {"electrons_per_atom": 0.9, "centre_eV": -4.48, "lower_mark_eV": -5.6, "upper_mark_eV": -2.5}, "Zn 3d": {"electrons_per_atom": 10.0, "centre_eV": -3.48, "lower_mark_eV": -4.8, "upper_mark_eV": -1.4}, "F 2p": {"electrons_per_atom": 5.7, "centre_eV": -3.04, "lower_mark_eV": -5.0, "upper_mark_eV": -1.3}}, "shares_within_0.3_eV_of_the_valence_band_top_percent": {"F 2p": 66, "Bi 6s": 19, "Zn 3d": 14, "the rest": 1}, "shares_within_0.3_eV_of_the_conduction_band_bottom_percent": {"Bi 6p": 53, "F 2p": 13, "the rest": 33}, "shares_of_the_highest_filled_state_percent": {"F 2p": 66, "Bi 6s": 19, "Zn 3d": 14, "the rest": 1}, "shares_of_the_lowest_empty_state_percent": {"Bi 6p": 53, "F 2p": 12, "the rest": 35}}, "structure": {"cell": {"a": 7.029, "b": 7.126, "c": 6.615}, "sites": [["Na", "2a", 0, 0, 0], ["Bi", "2d", 0, 0, 0.5], ["Zn", "4l", 0, 0.5, 0.2311], ["F", "4i", 0, 0.3164, 0], ["F", "4j", 0, 0.3213, 0.5], ["F", "8o", 0.2181, 0, 0.2515]], "relaxed_in": "r²SCAN", "starting_structure": "a calculated one from the Alexandria database"}, "ground_state": {"method": "r²SCAN", "program": "our DFT code", "energy_above_hull_meV_per_atom": 69, "magnetic_order": "none"}, "run_times": {"this_property": ["Our DFT code, r²SCAN single point with density of states (12 atoms, 100 k-points, 1,089-point k-mesh for the density of states): 23 s on 16 vCPUs (Intel Xeon)."]}}